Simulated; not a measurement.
{"formula": "Rb3BiF7", "space_group": "Cm", "property": "electric field gradients and quadrupole couplings", "method": {"name": "r²SCAN", "program": "dft", "known_error": "In our tests on 74 crystals, none a known magnet or with a U, 83 quadrupole couplings lay typically 10% from the measured ones, but small ones can be far off, and in four salts with nearly degenerate d orbitals Fe's Mössbauer splittings were mostly 1.6 to 3 times too large."}, "notes": ["The gradients are for atoms at rest. Vzz is the tensor's principal value of largest size. A coupling is the size of eQVzz/h, for the isotope's tabulated quadrupole moment Q (Stone, IAEA, INDC(NDS)-0833, 2021, and for Bi arXiv:2503.19488). A site's number counts its element's sites in the structure's order. The gradients are calculated with harder PAW data than usual, which can change the gradients at elements other than Bi by about a tenth.", "Spin–orbit coupling is left out, which can move the gradients at and beside Bi. In our tests it moved some heavy elements' by next to nothing, and Bi's in Bi₂Se₃ by over half.", "The gradients are those of the magnetic state, whose order, uneven filling of the orbitals or slight distortion can give a site a gradient or an asymmetry that the structure's symmetry forbids. Where it makes a site's atoms differ, the largest is given. An NQR line leaves out the hyperfine field of that order, which would split it.", "The remaining notes are on the crystal's structure and ground state.", "r²SCAN can choose the wrong magnetic order, or give one to a crystal that really has none."], "caution": "The crystal's structure or ground state is in some doubt; see the notes after the results.", "values": {"sites": {"Rb1": {"Vzz_1e21_V_per_m2": 3.08, "asymmetry": 0.16, "isotope": "87Rb", "quadrupole_coupling_size_MHz": 9.95, "highest_NQR_line_MHz": 4.99}, "Rb2": {"Vzz_1e21_V_per_m2": -4.18, "asymmetry": 0.15, "isotope": "87Rb", "quadrupole_coupling_size_MHz": 13.5, "highest_NQR_line_MHz": 6.77}, "Bi": {"Vzz_1e21_V_per_m2": 9.28, "asymmetry": 0.38, "Vzz_axis": "along a", "isotope": "209Bi", "quadrupole_coupling_size_MHz": 94.7, "highest_NQR_line_MHz": 15.6}, "F1": {"Vzz_1e21_V_per_m2": 9.73, "asymmetry": 0.17}, "F2": {"Vzz_1e21_V_per_m2": 9.95, "asymmetry": 0.06}, "F3": {"Vzz_1e21_V_per_m2": 9.58, "asymmetry": 0.43}, "F4": {"Vzz_1e21_V_per_m2": 10.8, "asymmetry": 0.35}, "F5": {"Vzz_1e21_V_per_m2": 10.9, "asymmetry": 0.27}}}, "structure": {"cell": {"a": 9.292, "b": 8.77, "c": 7.034, "beta": 128.25}, "sites": [["Rb", "2a", 0, 0, 0], ["Rb", "4b", 0.0072, 0.2675, 0.5673], ["Bi", "2a", 0.5493, 0, 0.116], ["F", "2a", 0.3722, 0, 0.219], ["F", "2a", 0.6937, 0, 0.964], ["F", "2a", 0.8274, 0, 0.4901], ["F", "4b", 0.1156, 0.2658, 0.2656], ["F", "4b", 0.3629, 0.154, 0.8165]], "relaxed_in": "r²SCAN", "starting_structure": "a calculated one from the Alexandria database"}, "ground_state": {"method": "r²SCAN", "program": "dft", "energy_above_hull_meV_per_atom": 43, "magnetic_order": "ferromagnetic", "kind_of_order_is_decided_in_this_method": false}, "notes_on_the_results": {"notes": ["By Löwdin's projections, Bi's p orbital along the axis of Vzz holds 0.44 electrons, and the two across it 0.45 each on average. These counts move charge from anions to cations, so they compare only between sites with like neighbours, and to about 0.03 electron. In our tests an imbalance of under 0.2 electron followed the gradient poorly.", "The remaining notes are on the crystal's structure and ground state.", "The magnetic order is undecided, since a rougher run with opposed spins, which are slight within the atomic spheres, ended near or below parallel spins and wasn't followed up.", "In r²SCAN, a gap as narrow as this crystal's is often half the real one, or less.", "By the formula's charges, its Bi has a partly filled s shell, so in the real crystal those ions may split into two valences, and have no moments. In our tests the lowest forms of BaBiO₃, SrBiO₃ and BiO₂ had two Bi sites and no moments."]}, "run_times": {"this_property": ["r²SCAN single point with electric field gradients (11 atoms, 180 k-points, spin-polarised, 800 eV cutoff): 78 s on 16 vCPUs (Intel Xeon).", "r²SCAN single point (11 atoms, 180 k-points, spin-polarised): 65 s on 16 vCPUs (Intel Xeon).", "Together these used 38 vCPU-minutes."]}}